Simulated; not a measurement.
{"formula": "TiMoAs2", "space_group": "P-3m1", "property": "orbital make-up of the electronic states", "method": {"name": "r²SCAN, with Löwdin's projections of the states", "program": "our DFT code", "known_error": "In our tests on 61 crystals, our DFT code and VASP agreed within 0.05 eV on a centre and 1 point on a share nine times in ten, but another choice of orbitals often changes a share by 10 to 60% of itself, and typically moves a centre by 0.1 eV, or by 0.3 for an early metal's d and 0.7 for a metal's p."}, "notes": ["Our DFT code projects the states on free atoms' orbitals, made orthogonal by Löwdin's method, and our own script averages over energy, so counts and shares are approximate.", "A shell's centre is the mean energy of the middle 80% of its filled states, over all its element's atoms, and its marks are the means around their 10% and 90% points. Its count includes its share of the bonds, so a formally empty shell has one too.", "Energies are from the Fermi level, and states are counted down to −17 eV. A shell may have gaps between its marks, so its centre is a mean and needn't be a level. Weight in a distant band can pull a mark far out, and the centre too.", "Densities of states are of both spins, and are converged to about 5%, except beside narrow peaks and in dips. Those at the Fermi level are averaged over about 0.1 eV, so beside a steep edge they take in its tail.", "The rest of the states lies in shells that aren't named, such as most elements' outer s, or in no orbital, as between the atoms. Most metals' empty p shells aren't projected on, so their neighbours' counts and shares take in part of that weight."], "caution": "The crystal's structure or ground state is in some doubt; see the notes after the results.", "structure": {"cell": {"a": 3.356, "c": 6.753}, "sites": [["Ti", "1a", 0, 0, 0], ["Mo", "1b", 0, 0, 0.5], ["As", "2d", "1/3", "2/3", 0.2508]], "relaxed_in": "r²SCAN", "starting_structure": "a calculated one from the Alexandria database"}, "values": {"filled_shells": {"Ti 3d": {"electrons_per_atom": 3.1, "centre_eV": -2.0, "lower_mark_eV": -6.2, "upper_mark_eV": -0.3}, "Mo 4d": {"electrons_per_atom": 5.4, "centre_eV": -2.77, "lower_mark_eV": -6.8, "upper_mark_eV": -0.6}, "As 4s": {"electrons_per_atom": 1.5, "centre_eV": -11.75, "lower_mark_eV": -12.8, "upper_mark_eV": -9.3}, "As 4p": {"electrons_per_atom": 3.6, "centre_eV": -3.98, "lower_mark_eV": -5.9, "upper_mark_eV": -1.7}}, "states_at_the_fermi_level_per_eV_per_atom": 0.46, "mean_states_per_eV_per_atom_in_ranges_from_the_fermi_level": {"−1.5 to 0 eV": 0.69, "−0.3 to 0 eV": 0.47, "0 to 0.3 eV": 0.52, "0 to 1.5 eV": 0.64}, "shares_at_the_fermi_level_percent": {"Ti 3d": 50, "Mo 4d": 36, "As 4p": 11, "As 4s": 1, "the rest": 3}, "states_at_the_fermi_level_per_eV_per_atom_of_its_element": {"Ti 3d": 0.92, "Mo 4d": 0.66, "As 4s": 0.006, "As 4p": 0.099}}, "ground_state": {"method": "r²SCAN", "program": "our DFT code", "energy_above_hull_meV_per_atom": 81, "magnetic_order": "none"}, "notes_on_the_results": {"notes": ["Within 1.5 eV of the Fermi level the density of states, per eV and atom and averaged over about 0.1 eV, is highest (1.14) at −0.60 eV. It stays above half of that from −1.23 to −0.23 eV. Within 1.5 eV of the Fermi level it is lowest (0.28) at the lower end of that range.", "The remaining notes are on the crystal's structure and ground state.", "Another structure of this formula, one from the Materials Project in space group Pmc2_1, lies 56 meV per atom below the crystal."]}, "run_times": {"this_property": ["Our DFT code, r²SCAN single point with density of states (4 atoms, 864 k-points, 5,290-point k-mesh for the density of states): 63 s on 4 vCPUs (Intel Xeon)."]}}